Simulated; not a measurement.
{"formula": "CaCu3Sn4O12", "space_group": "Im-3", "property": "electronic permittivity and Born charges", "method": {"name": "HSE06 perturbation theory, with the ions held, on the structure from r²SCAN, in its magnetic order", "program": "dft", "known_error": "In our tests of HSE06 on 15 magnetic insulators, beside four in which it gave no value or didn't finish, the electronic permittivity was typically 6% from the measured one, and no crystal's mean error was much over 10%, except in two compounds of Eu, whose values were 20 and 51% too high."}, "notes": ["The indices and the reflectance, at normal incidence, hold well below the gap and above the vibrations, and the polarisability is by Clausius and Mossotti's relation.", "Tensors have x along a and y in the plane of a and b, and a Born tensor is that of the atom at its site's listed position, with a row for each direction of the field.", "The structure's stability wasn't tested in HSE06.", "The values leave out spin–orbit coupling.", "The remaining notes are on the crystal's structure and ground state.", "r²SCAN can choose the wrong magnetic order, or give one to a crystal that really has none."], "caution": "The crystal's structure or ground state is in some doubt; see the notes after the results.", "values": {"electronic_permittivity": 4.24, "refractive_index": 2.06, "principal_refractive_indices": [2.06, 2.06, 2.06], "birefringence": 0.0, "reflectance_below_the_gap": 0.12, "electronic_polarisability_Å3_per_formula_unit": 27.9, "electronic_permittivity_tensor": [[4.24, 0, 0], [0, 4.24, 0], [0, 0, 4.24]], "born_charges_e": [{"site": "Ca", "mean": 2.55}, {"site": "Cu", "mean": 1.97, "tensor": [[2.56, 0, 0], [0, 1.16, 0], [0, 0, 2.2]]}, {"site": "Sn", "mean": 4.34, "tensor": [[4.34, 0.01, -0.08], [-0.08, 4.34, 0.01], [0.01, -0.08, 4.34]]}, {"site": "O", "mean": -2.15, "tensor": [[-2.7, 0, 0], [0, -1.85, 0.28], [0, 0.34, -1.91]]}]}, "structure": {"cell": {"a": 7.664}, "sites": [["Ca", "2a", 0, 0, 0], ["Cu", "6b", 0, 0.5, 0.5], ["Sn", "8c", 0.25, 0.25, 0.25], ["O", "24g", 0, 0.1707, 0.3075]], "relaxed_in": "r²SCAN", "starting_structure": "a calculated one from the Materials Project"}, "ground_state": {"method": "r²SCAN", "program": "dft", "energy_above_hull_meV_per_atom": 34, "magnetic_order": "ferromagnetic"}, "notes_on_the_results": {"notes": ["The remaining notes are on the crystal's structure and ground state.", "Without a U, the gap in r²SCAN of a compound with moments on an open d shell can be several times too narrow."]}, "run_times": {"this_property": ["HSE06 single point (20 atoms, 3×3×3 k-mesh, spin-polarised): 29 s on 16 vCPUs (AMD EPYC).", "HSE06 DFPT permittivity and Born charges with their ground state (20 atoms, 3×3×3 k-mesh, 6×6×6 k-mesh for the field's response in a reduced basis, 2×2×2 k-mesh for the exact exchange in that response, spin-polarised): 15 min on 32 vCPUs (AMD EPYC).", "Together these used 8.4 vCPU-hours."]}}